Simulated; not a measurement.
{"formula": "LiVO2", "space_group": "R-3m", "property": "sound speeds, the Debye temperature, and rough estimates of the thermal conductivity", "method": {"name": "Christoffel's equation for sound, starting from the crystal as relaxed in r²SCAN+D4", "program": "dft", "run_in": "r²SCAN+D4", "by_quantity": ["Debye temperature, longitudinal speed of sound, transverse speed of sound: r²SCAN+D4, from the elastic constants"], "in_general": "The elastic constants, from strained cells in the ground state's own method, give the speeds and the Debye temperature. Cahill's model gives the conductivity of a glass, and Slack's formula a rough one for the crystal, with no scattering calculated and the anharmonicity guessed from Poisson's ratio. In our test on 51 measured crystals, with r²SCAN's elastic constants, Slack's was typically off by a factor of 2.6, either way. The ground state's own program gives the stresses. Our own scripts fit the elastic constants to them, and apply the published formulas."}, "structure": {"cell": {"a": 2.882, "c": 14.514}, "sites": [["Li", "3a", 0, 0, 0], ["V", "3b", 0, 0, 0.5], ["O", "6c", 0, 0, 0.2448]], "relaxed_in": "r²SCAN+D4", "starting_structure": "a calculated one from the Materials Project"}, "values": {"longitudinal_sound_speed_of_a_polycrystal_in_km/s": 7.65, "shear_sound_speed_of_a_polycrystal_in_km/s": 4.52, "Debye_mean_of_the_sound_speeds_in_km/s": 4.97, "highest_sound_speed_in_any_direction_in_km/s": 8.32, "lowest_sound_speed_in_any_direction_in_km/s": 3.82, "acoustic_impedance_of_a_polycrystal_in_MRayl": 32.8, "Debye_temperature_from_the_elastic_constants_in_K": 719, "least_lattice_thermal_conductivity_at_300_K_by_Cahill's_model_in_W/(m_K)": 1.6, "lattice_thermal_conductivity_at_300_K_by_Slack's_formula_in_W/(m_K)": 36.8}, "notes_on_the_results": {"notes": ["Sound, from the elastic constants by the DFT code's r²SCAN+D4: in a polycrystal 7.65 km/s lengthwise and 4.52 in shear, from a bulk modulus of 134 GPa, a shear modulus of 87.7 GPa and a density of 4.29 g/cm³. Its acoustic impedance is 32.8 MRayl.", "The three waves' speeds in km/s are 8.30, 5.12 and 3.82 along a; 7.60, 3.88 and 3.88 along c. Over all directions they range from 3.82 to 8.32.", "Debye temperature: 719 K, from a mean speed of 4.97 km/s, which is over the single crystal's directions and weights the slowest waves most.", "Cahill's model gives 1.60 W/(m K) at 300 K for the conductivity that its lattice would have as a glass, which is roughly the least that it could have.", "Slack's formula gives 37 W/(m K) at 300 K, for 4 atoms in the primitive cell and a Grüneisen parameter of 1.41, which is only guessed from Poisson's ratio, 0.23. No scattering of phonons was calculated.", "A scan of these strained cells with the program dftd4 found no sharp step in D4."]}, "run_times": {"this_calculation": ["r²SCAN+D4 relaxation in a fixed cell for the elastic constants, 9 runs (8 atoms, 4,368 k-points, spin-polarised): from 70 s (2 steps) to 18 min (5 steps) on 16 vCPUs, summing to 66 min.", "dftd4, D4 dispersion coefficients under strain (8 atoms): 2 s on 4 vCPUs (AMD EPYC).", "Together these used 17 vCPU-hours."]}}